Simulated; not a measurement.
{"film": "amorphous In–Ga–Zn oxide (In:Ga:Zn = 3:1:1)", "defect": "an added H₂ molecule", "series": "H₂ molecules in amorphous In–Ga–Zn oxide (In:Ga:Zn = 3:1:1), from site to site", "method": "Plane-wave PAW DFT in our DFT code, at the one k-point (¼, ¼, ¼) and at the film's own fixed lattice. r²SCAN found the structures, with the middle of a smooth cutoff at 330 eV in the searches and then at 540 eV. HSE06, DD-PBE0 and HISS are single points at those structures, at 510 eV. DD-PBE0 has 1/ε∞ = 0.26 of exact exchange, by the film's calculated ε∞, and HISS is a double range-separated hybrid. An even number of electrons was relaxed without spin, and then tested for a lower magnetic state in r²SCAN, but in the hybrids only at saddles with a narrow gap. \"HSE06, relaxed\" is no single point, but has each structure converged again in HSE06. At each charge DFT relaxed starting structures about the site, and for a full shell that stayed there a learned potential proposed more. The lowest form at the site was taken, which needn't be the lowest in the cell. Where hops were searched, it then settled, step by step, into any lower minimum that it reaches with its electrons kept, either over less than 0.2 eV or, if that minimum is no hop away, by a way no higher than its lowest hop. Values are for the settled form unless they say otherwise. Only intact H₂ was searched, and a split pair may lie lower. Its turning is treated as a harmonic vibration, which is crude in a wide void. A formation energy has the Fermi level at the conduction edge, counts O from ½O₂ and H from ½H₂ at rest, and has Kumagai and Oba's correction for a charge's images. A level (q/q′) is the Fermi level at which those charges tie. Levels are counted from the same method's conduction edge in the perfect cell, with its atoms at rest, so a negative one is in the gap and a positive one in the band. That edge is at Γ, from a 2×2×2 mesh. Electrons that spread over more than a quarter of the atoms are the band's, and give no value. Atoms' shares and charges, lengths and harmonic wavenumbers are r²SCAN's. A free energy adds the ideal gas and three modes for each atom that comes or goes, and no other change in the film's vibrations or edges. To see whether the glass itself had relaxed, each full shell's form was undone, with any missing O put back in the best of up to 25 holes. A form one hop away wasn't, and may include such a gain. It's the end of one of the lowest few hops, and others may end lower. In, Ga and Zn count as bonded to O within 2.65, 2.35 and 2.5 Å, and to H within 2.45, 2.2 and 2.25. A bond to O is broken or made if it passes that by 0.15 Å on both sides. Coordinates are in Å from the O, the vacant site, the H or the middle of two H.", "film's_making": "The film is modelled by 8 cubic, periodic and stoichiometric cells of 168 atoms, with no surface and no hydrogen of their own. A learned potential cooled each from a melt, at 10 K/ps from 1,900 to 700 K, at no pressure. r²SCAN relaxed the cells to zero pressure, though a cube keeps a shear stress of about 1 GPa, and aged them: it put a vacancy (neutral, and +2) or a proton at each O, or a hydride beside each metal atom, relaxed, undid that and relaxed again, and kept any form that was over 0.04 eV lower with no O–O or metal–metal bond. A wider search can still find lower ones. A sputtered or ALD film isn't made so, and its structure may differ.", "known_errors": "At 34 sites r²SCAN's search was repeated with twice the effort and another seed. Of their 60 forms, 49 kept their energy within 0.05 eV. Seven came out lower, by up to 0.4 eV (about 30% of r²SCAN's gap), and four higher, by up to 0.75. Forms in five compositions were relaxed again in cells eight times as large, in r²SCAN at the lower cutoff and with no new search. Some bare vacancies then gave their electrons to the band, and fell by 0.4 to 1.5 eV (30% of r²SCAN's gap or more), so the small cell can hold forms that a film wouldn't. They were all three neutral ones whose filled level lay within 0.3 eV of the conduction edge, three of 13 from there to 0.7, and seven of nine at +1 within 0.6, but none of 13 deeper forms. With electrons kept at the defect, 39 levels moved by 0.05 eV (root mean square; 4% of that gap), and 81 formation energies by 0.06, but 20 others, in which more than five atoms move over 0.5 Å, by 0.18 (15%). At the same structures, 16 r²SCAN levels differed in VASP by 0.04 eV, and 40 formation energies by 0.07 (root mean squares; 3 and 5% of the gap). From each method's conduction edge, 29 levels lay on average 0.57 eV higher in r²SCAN than in the RPA with G₀W₀'s edge, and 0.40 higher in HSE06 (19 and 14% of G₀W₀'s gap). DD-PBE0's and HISS's differed from the RPA's by 2 and 5% of it (root mean squares), though their gaps are 17% wider.", "lab_check": "We found no measured energy of H₂ in such a film, so that is unchecked. In crystalline ZnO, r²SCAN's harmonic H–H stretch was 1.4% under the one that measured lines imply.", "cell": {"atoms": "In42 Ga14 Zn14 O98", "side_Å": 13.0, "film's_density_g/cm³": 6.27}, "site": "cell 3, site 85, an O that was chosen beside its cell's widest void", "cell's_gap_eV": {"r²SCAN": 1.14, "HSE06": 2.22, "DD-PBE0": 3.01, "HISS": 3.12, "HSE06, relaxed": 2.33}, "charges": [{"charge": "0", "starting_structures": "33, of which 4 went to another place or bonding", "hydrogen_is": "H₂", "hydrogen": [{"nearest_O_Å": 2.386, "other_H_Å": 0.747, "Bader_charge_e": 0.01}, {"nearest_O_Å": 2.314, "other_H_Å": 0.747, "Bader_charge_e": -0.02}], "from_the_chosen_site_Å": 2.51, "film's_change": {"furthest_move": "O by 0.08 Å"}, "atoms_within_3.5_Å_xyz": "H -0.30 -0.11 -0.20; H 0.30 0.11 0.20; Zn 1.14 -2.06 -0.89; O -0.13 -1.45 -2.16; O 2.31 1.07 0.81; O -2.61 1.11 -0.09; O -0.36 1.73 2.26; O -0.38 -1.25 2.57; O 0.28 2.93 -0.54; In -1.48 2.64 0.77; Ga 2.03 2.50 -0.29; O 0.40 -3.17 0.56; O 2.77 -0.94 -1.40; Ga 1.44 -1.42 2.57; Ga -1.15 0.32 3.11; O 2.57 -1.79 1.20", "H's_wavenumbers_cm⁻¹": [4311, 523, 482, 360, 306, 278], "formation_energy_eV": {"r²SCAN": 0.09, "HSE06": 0.19, "DD-PBE0": 0.18, "HISS": 0.13, "HSE06, relaxed": 0.19}, "to_add_for_a_free_energy_eV": {"for its H, against 0.05 bar of H₂": {"100 °C": 0.58, "250 °C": 0.79, "400 °C": 0.98}}}], "repeats": [{"method": "r²SCAN in VASP 6.6.1, with its usual PAW potentials (In_d, Ga_d, Zn, O and H), at 600 eV and at the same k-point and structures. Where a filled level lies within 0.5 eV of the conduction edge, the lower of a singlet and a triplet is taken. A charged cell's PBEsol start warns of BRMIX, as it begins from neutral atoms. The gases, the alignment, the gap and the edge are VASP's own, the last two from a run at Γ alone.", "cell's_gap_eV": 1.1, "formation_energy_by_charge_eV": {"0": 0.1}}], "note_on_the_runs": "A run of rough relaxations has up to four, with the time of all and the steps of the longest.", "run_times": ["rough r²SCAN relaxations of a search, in our DFT code, 11 runs (168 to 170 atoms): 68 to 681 s each on 8 vCPUs (AMD EPYC, Intel Xeon).", "relaxations with a learned potential, and not DFT (170 atoms): 7 s on one shared H100.", "r²SCAN relaxation and single point, in our DFT code, 2 runs (168 to 170 atoms): 217 to 239 s each on 8 vCPUs (AMD EPYC).", "single points in HSE06, DD-PBE0, HISS, with the search for lower states, in our DFT code, 2 runs (168 to 170 atoms): 39 to 48 s each on one H200.", "HSE06 relaxation and single point, in our DFT code, 2 runs (168 to 170 atoms): 24 to 31 s each on one H200.", "r²SCAN force constants by finite differences, in our DFT code (170 atoms): 665 s on 8 vCPUs (AMD EPYC).", "the molecule H₂ in each method, in our DFT code (2 atoms): 46 s on one H200.", "single points in r²SCAN, HSE06, DD-PBE0, HISS, with the search for lower states, in our DFT code (168 atoms): 135 s on one H200.", "single points in HSE06, with the search for lower states, in our DFT code (168 atoms): 39 s on one H200."]}